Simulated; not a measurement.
{"formula": "Na2LiAlF6", "space_group": "P2_1/c", "property": "Seebeck coefficient against doping and temperature", "of": {"carriers": "holes"}, "method": {"name": "Boltzmann equation at a constant relaxation time, on r²SCAN's bands with spin–orbit coupling", "program": "The DFT code and BoltzTraP2 26.3.1", "known_error": "In our only tests with gaps over 1 eV in r²SCAN, on three oxides and TiCoSb, whose gaps reach 2.2 eV, it fell short of all 14 measured coefficients, typically by a third."}, "notes": ["BoltzTraP2 interpolated the bands from 148 k-points that symmetry leaves distinct, and misses further points near the edges by about 1 meV.", "Each mass is that of one parabolic band with as many holes and the same conductivity or Seebeck coefficient.", "The values without an axis are for grains of all orientations side by side. In so low a symmetry the axes are the conductivity's principal ones, which are found anew at each doping and temperature.", "While one sign of carrier conducts, the coefficient depends on how the relaxation time changes with energy, and not on its length. The second set of values has scattering in proportion to the density of states, which in doped crystals missed measurements by more, nearly always falling short, and sometimes had the wrong sign.", "Doping only moves the Fermi level in the static crystal's bands, which is crude at 10²¹ per cm³. Phonon drag and polarons are left out, and whether the crystal can be so doped or so heated isn't calculated.", "The remaining notes are on the crystal's structure and ground state.", "The gap of a halide in r²SCAN is typically 25 to 35% too narrow, by our tests."], "caution": "Some of these results are doubtful; see the notes after them.", "structure": {"cell": {"a": 5.222, "b": 5.338, "c": 9.063, "beta": 125.05}, "sites": [["Na", "4e", 0.239, 0.0468, 0.7497], ["Li", "2a", 0, 0, 0], ["Al", "2d", 0.5, 0, 0.5], ["F", "4e", 0.1816, 0.1935, 0.4605], ["F", "4e", 0.2674, 0.7225, 0.457], ["F", "4e", 0.3432, 0.0217, 0.2636]], "relaxed_in": "r²SCAN", "starting_structure": "a measured one from the Crystallography Open Database"}, "values": {"net_doping_per_cm3": [1e+18, 1e+19, 1e+20, 1e+21], "seebeck_coefficient_microvolt_per_K": {"300 K": [863, 665, 466, 268], "600 K": [912, 714, 516, 317], "900 K": [951, 753, 555, 356]}, "seebeck_coefficient_with_scattering_by_density_of_states_microvolt_per_K": {"300 K": [828, 630, 432, 239], "600 K": [904, 706, 508, 311], "900 K": [955, 757, 559, 361]}, "seebeck_coefficient_by_axis_microvolt_per_K": {"best conducting": {"300 K": [870, 671, 473, 274], "600 K": [913, 715, 516, 317], "900 K": [947, 749, 551, 352]}, "second": {"300 K": [851, 653, 454, 256], "600 K": [906, 708, 510, 311], "900 K": [947, 749, 551, 353]}, "third": {"300 K": [873, 675, 476, 276], "600 K": [921, 723, 524, 326], "900 K": [963, 765, 567, 369]}}, "conductivity_over_relaxation_time_1e18_per_ohm_m_s": {"300 K": [0.0017, 0.017, 0.17, 1.7], "600 K": [0.0011, 0.011, 0.11, 1.1], "900 K": [0.0009, 0.009, 0.089, 0.88]}, "conductivity_over_relaxation_time_by_axis_1e18_per_ohm_m_s": {"best conducting": {"300 K": [0.0021, 0.021, 0.21, 2.0], "600 K": [0.0014, 0.014, 0.14, 1.4], "900 K": [0.0011, 0.011, 0.11, 1.1]}, "second": {"300 K": [0.002, 0.02, 0.2, 1.9], "600 K": [0.0012, 0.012, 0.12, 1.2], "900 K": [0.00094, 0.0094, 0.093, 0.92]}, "third": {"300 K": [0.0012, 0.012, 0.12, 1.1], "600 K": [0.00081, 0.0081, 0.081, 0.8], "900 K": [0.00067, 0.0067, 0.067, 0.66]}}, "fermi_level_below_the_valence_band_top_eV": {"300 K": [-0.21, -0.15, -0.09, -0.02], "600 K": [-0.46, -0.34, -0.22, -0.1], "900 K": [-0.73, -0.55, -0.38, -0.19]}, "conductivity_mass_in_electron_masses": {"300 K": [16, 16, 16, 17], "600 K": [25, 25, 25, 25], "900 K": [31, 31, 31, 32]}, "seebeck_mass_in_electron_masses": {"300 K": [18, 18, 17, 17], "600 K": [13, 13, 13, 13], "900 K": [12, 12, 12, 11]}, "highest_power_factor_over_relaxation_time_1e10_W_per_m_K2_s": {"300 K": 12, "600 K": 11, "900 K": 11}, "doping_at_that_power_factor_per_cm3": {"300 K": 1e+21, "600 K": 1e+21, "900 K": 1e+21}, "seebeck_coefficient_at_that_power_factor_microvolt_per_K": {"300 K": 268, "600 K": 317, "900 K": 356}, "gap_of_these_bands_eV": 8.55}, "ground_state": {"method": "r²SCAN", "program": "dft", "energy_above_hull_meV_per_atom": 0, "magnetic_order": "none"}, "notes_on_the_results": {"notes": ["The holes are so heavy that they may hop rather than move in bands, which the calculation assumes.", "The bands have a gap of 8.55 eV, against a gap of 8.56 eV without spin–orbit coupling.", "Within 0.3 eV of their top, the valence bands have maxima at Γ (one valley), at the zone-boundary point k = (0.5, 0.5, −0.5) (one valley, 0.02 eV lower), at Γ (one valley, 0.02 eV lower), at Γ (one valley, 0.05 eV lower) and further off at other points. Here k is in the reciprocal axes of the conventional cell. Valleys with a barrier of under 15 meV between them count as one.", "The highest power factor is sought among the dopings of 10¹⁷ to 10²¹ per cm³ that give the coefficient the carriers' own sign, and leave the Fermi level within 0.5 eV of the gap. At 300, 600 and 900 K it is still rising at one of those limits.", "The remaining notes are on the crystal's structure and ground state.", "Learned potentials relaxed some other structures of this formula and put them higher, and DFT didn't calculate them, so one may still be lower."]}, "run_times": {"this_property": ["r²SCAN+SOC single point with band energies, 3 runs (20 atoms, 48 k-points): from 23 s (bands at 35 k-points) to 28 s (bands at 74 k-points) on 16 vCPUs (Intel Xeon), summing to 78 s.", "BoltzTraP2, band interpolation and Boltzmann transport (20 atoms, 22 bands, 148 irreducible k-points): 12 s on 4 vCPUs (AMD EPYC).", "BoltzTraP2, band interpolation and search for valleys (20 atoms, 22 bands, 148 irreducible k-points): 5 s on 4 vCPUs (AMD EPYC).", "Together these used 22 vCPU-minutes."]}}